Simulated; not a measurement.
{"formula": "Ca2PtSn", "space_group": "P2_1/m", "property": "Mössbauer parameters", "of": {"nucleus": "119Sn"}, "method": {"name": "r²SCAN", "program": "dft", "known_error": "In our tests its isomer shifts missed 27 measured ones by 0.12 mm/s on average, and its splittings were typically a quarter off, and too large for tin(II)."}, "notes": ["The parameters are for atoms at rest. Velocities are for the γ ray of 23.87 keV. The splitting has the sign of eQVzz, for the excited level's tabulated quadrupole moment Q of −132 mb (Stone, IAEA, INDC(NDS)-0833, 2021).", "The isomer shift is against CaSnO₃ or SnO₂, from the density at the nucleus by a straight line that is fitted to the measured shifts of 27 sites. How well it ranks similar crystals hasn't been tested.", "Spin–orbit coupling is left out, which can move the gradients at and beside Pt and Sn. In our tests it moved some heavy elements' by next to nothing, and Bi's in Bi₂Se₃ by over half."], "caution": "The crystal's structure or ground state is in some doubt; see the notes after the results.", "values": {"sites": {"Sn": {"isomer_shift_mm_per_s": 1.82, "quadrupole_splitting_mm_per_s": -0.4, "Vzz_1e21_V_per_m2": 4.83, "asymmetry": 0.2, "Vzz_axis": "at 65° to its shortest bond (to Pt)"}}}, "structure": {"cell": {"a": 5.637, "b": 4.75, "c": 8.399, "beta": 103.89}, "sites": [["Ca", "2e", 0.1994, 0.25, 0.4373], ["Ca", "2e", 0.7328, 0.25, 0.9192], ["Pt", "2e", 0.1746, 0.25, 0.7812], ["Sn", "2e", 0.6468, 0.25, 0.2729]], "relaxed_in": "r²SCAN", "starting_structure": "a guess, made by putting other elements into a known structure and scaling its cell"}, "ground_state": {"method": "r²SCAN", "program": "dft", "energy_above_hull_meV_per_atom": 112, "magnetic_order": "none"}, "notes_on_the_results": {"notes": ["By Löwdin's projections, Sn's valence shell holds 1.44 s and 3.41 p electrons, of which the p orbital along the axis of Vzz holds 1.12 electrons, and the two across it 1.14 each on average. These counts move charge from anions to cations, so they compare only between sites with like neighbours, and to about 0.03 electron. In our tests an imbalance of under 0.2 electron followed the gradient poorly. In a few test crystals an s electron was worth about +3.6 mm/s of shift, and a p electron −0.4.", "The remaining notes are on the crystal's structure and ground state.", "Started from a learned potential's guess instead, DFT relaxes the crystal into another form, with space group P2_1/m and 26.88 Å³ per atom, which is 6 meV per atom lower, and which the energy above the hull doesn't count."]}, "run_times": {"this_property": ["r²SCAN single point with electric field gradients, 2 runs (8 atoms): 16 s (864 k-points) and 47 s (1,872 k-points) on 16 vCPUs.", "r²SCAN single point (8 atoms, 420 k-points): 12 s on 16 vCPUs (AMD EPYC).", "Together these used 20 vCPU-minutes."]}}